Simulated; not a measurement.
{"formula": "CaPd6Ag6", "space_group": "Immm", "property": "optical response and colour of a metal", "method": {"name": "r²SCAN", "program": "dft", "known_error": "In our tests on 21 metals, its reflectance near 633 nm missed the measured one by 4 percentage points in the median, but by 19 to 28 in copper, TiN and AuAl₂, and in an earlier test by 38 in VN."}, "notes": ["The spectrum is that of independent particles, without local fields or spin–orbit coupling. The free electrons' damping isn't calculated, but taken as 0.1 eV. The transitions between bands are smeared by 0.1 eV, and their lifetimes, which would smooth peaks and dips, are left out.", "A reflectance is a flat surface's at normal incidence, and the colour is that of its mirror reflection in daylight. They and ε are means over polarisations. The film is free-standing and has that mean ε, and the sunlight is AM1.5G. The sphere is far smaller than the wavelength, and a value for a range is a mean over photon energy.", "r²SCAN puts the filled d bands of Ag too high, so any transitions from them begin too low, in a true metal by some tenths of an eV.", "The lowest plasmon is taken as the first energy at which ε₁ rises through zero with an ε₂ under 2, or under 5 if that zero is sharp. The strongest peak of energy loss can lie far higher."], "structure": {"cell": {"a": 5.317, "b": 9.253, "c": 9.27}, "sites": [["Ca", "2a", 0, 0, 0], ["Pd", "4j", 0.5, 0, 0.2237], ["Pd", "8k", 0.25, 0.25, 0.25], ["Ag", "4g", 0, 0.3512, 0], ["Ag", "4h", 0, 0.2929, 0.5], ["Ag", "4i", 0, 0, 0.3478]], "relaxed_in": "r²SCAN", "starting_structure": "a calculated one from the Alexandria database"}, "values": {"unscreened_plasma_energy_of_free_electrons_eV": 4.91, "least_unscreened_plasma_energy_over_polarisations_eV": 4.57, "polarisation_of_plasmon_and_onset": "along a", "lowest_plasmon_eV": 7.5, "interband_onset_eV": null, "reflectance_percent": {"450 nm": 50, "550 nm": 53, "633 nm": 59, "650 nm": 60}, "permittivity_at_633_nm": {"ε1": -6.1, "ε2": 13}, "interband_ε2": {"0.5 eV": 78, "0.75 eV": 47, "1 eV": 29, "1.25 eV": 18, "1.5 eV": 15, "2 eV": 12, "3 eV": 10, "5 eV": 4.5}, "plasmonic_quality_−ε1/ε2_at_633_nm": 0.47, "colour_CIELAB": {"L*": 79, "a*": 2, "b*": 4, "C*": 5}, "sunlight_absorbed_by_an_opaque_piece_percent": 35, "daylight_through_a_10_nm_film_percent": 34, "width_of_hyperbolic_range_eV": 0.0, "absorption_of_a_small_sphere_in_water_um2_per_um3": {"400 to 700 nm": 23, "700 to 1350 nm": 5.6}, "mean_interband_ε2_from_800_to_2500_nm": 33}, "ground_state": {"method": "r²SCAN", "program": "dft", "energy_above_hull_meV_per_atom": 37, "magnetic_order": "none"}, "notes_on_the_results": {"notes": ["The free electrons' plasma energy is 4.91 eV (5.1 along a, 5.0 along b and 4.6 along c). The plasmon is given for light polarised along a, where the crystal conducts best. With the transitions between bands, the lowest plasmon lies at 7.50 eV, where that polarisation's ε₁ rises through zero and ε₂, with the free electrons' part, is 1.8. By axis, the lowest plasmons are: 7.50 eV along a, none under 8 eV (a zero at 7.24 eV is too damped) along b and 7.53 eV along c.", "For light polarised along a, the ε₂ of the transitions between bands is already over 1 at 0.3 eV, the lowest energy that is looked at, so no onset is given. A clear window, in which it stays under 1 just above the plasmon, is looked for only where the plasmon lies under 5 eV.", "At 633 nm, depending on the polarisation, it reflects 60% along a, 60% along b and 57% along c, a contrast of 3 points.", "The absorption of a small sphere of it in water has no strong, clear peak between 0.5 and 5 eV, but rises to 110 μm² per μm³ by 5 eV. The sphere's plasmon needs ε₁ near −3.5 and a small ε₂.", "From 7.24 eV to 7.53 eV, ε₁ is negative for one polarisation and positive for another. But to count as hyperbolic it has to be larger in size than ε₂ in both, and no such range is 0.05 eV wide. Within that stretch it comes nearest at 7.40 eV, where ε is −0.06 + 1.8i along a, 0.15 + 1.8i along b and −0.13 + 1.7i along c."]}, "run_times": {"this_property": ["r²SCAN single point with independent-particle optics (13 atoms, 256 k-points, 128-point k-mesh for the optics, 220 bands, k·p interpolation between the k-points): 5.8 min on 4 vCPUs (Intel Xeon)."]}}